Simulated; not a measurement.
{"formula": "Cs3KPu2Br9", "space_group": "P-1", "property": "orbital make-up of the electronic states", "method": {"name": "r²SCAN+U (U = 1 eV on Pu), with Löwdin's projections of the states", "program": "dft", "known_error": "We haven't tested it with a U on an f shell, and without a U another choice of orbitals often changes a share by 10 to 60% of itself, and typically moves a centre by 0.1 eV, or by 0.3 for an early metal's d and 0.7 for a metal's p."}, "notes": ["The DFT code projects the states on free atoms' orbitals, made orthogonal by Löwdin's method, and our own script averages over energy, so counts and shares are approximate.", "A shell's centre is the mean energy of the middle 80% of its filled states, over all its element's atoms, and its marks are the means around their 10% and 90% points. Its count includes its share of the bonds, so a formally empty shell has one too.", "The U lowers the filled states of the shell that it acts on and raises the empty ones, so these figures depend on its size.", "In reality the 5f states of Pu are much changed by spin–orbit coupling and by correlation, which are left out, so their figures are only a rough guide.", "Densities of states are of both spins, and are converged to about 5%, except beside narrow peaks and in dips. Those at the Fermi level are averaged over about 0.1 eV, so beside a steep edge they take in its tail.", "The empty d shells of Cs and K aren't projected on, though those of Ca, Sr and Ba are. So the other atoms' figures take in part of that weight, and can read up to about a fifth higher than they would beside one of those three.", "The rest of the states lies in shells that aren't named, such as most elements' outer s, or in no orbital, as between the atoms. Most metals' empty p shells aren't projected on, so their neighbours' counts and shares take in part of that weight.", "The d shell of Pu is wide enough to take in part of the neighbours' states, so its weight in the filled states and at the Fermi level can be too high.", "These states are calculated without spin–orbit coupling, which would split Br 4p and Cs 5p.", "The remaining notes are on the crystal's structure and ground state.", "In our tests, r²SCAN+U put plutonium's dihalides, Pu₂Cl₅ and Pu₂Br₅ 40 to 110 meV per atom below mixtures of the metal and the trihalide. That is doubtful, since a study of the phase diagram of Pu and PuCl₃ found no lower chloride (Los Alamos report LADC-5728).", "The ground state's moments on plutonium are the spins alone, without the orbital moments that spin–orbit coupling brings. The real moments on plutonium, and their order, may be quite different, and in many such metals they vanish.", "r²SCAN+U can choose the wrong magnetic order, or give one to a crystal that really has none."], "caution": "The crystal's structure or ground state is in some doubt; see the notes after the results.", "structure": {"cell": {"a": 8.283, "b": 8.41, "c": 10.395, "alpha": 90.08, "beta": 90.39, "gamma": 119.36}, "sites": [["Cs", "1a", 0, 0, 0], ["Cs", "2i", 0.3344, 0.6585, 0.3477], ["K", "1b", 0, 0, 0.5], ["Pu", "2i", 0.3312, 0.6712, 0.8316], ["Br", "1c", 0, 0.5, 0], ["Br", "1d", 0.5, 0, 0], ["Br", "1e", 0.5, 0.5, 0], ["Br", "2i", 0.1023, 0.7941, 0.7034], ["Br", "2i", 0.2086, 0.3599, 0.6635], ["Br", "2i", 0.3602, 0.1184, 0.337]], "relaxed_in": "r²SCAN+U (U = 1 eV on Pu)", "starting_structure": "a calculated one from the Alexandria database"}, "values": {"filled_shells": {"Cs 5p": {"electrons_per_atom": 6.0, "centre_eV": -10.24, "lower_mark_eV": -10.4, "upper_mark_eV": -10.2}, "K 3p": {"electrons_per_atom": 6.0, "centre_eV": -14.86, "lower_mark_eV": -15.2, "upper_mark_eV": -14.8}, "Pu 6d": {"electrons_per_atom": 1.7, "centre_eV": null, "lower_mark_eV": null, "upper_mark_eV": -4.3}, "Pu 5f": {"electrons_per_atom": 5.6, "centre_eV": -1.42, "lower_mark_eV": -2.6, "upper_mark_eV": -0.7}, "Br 4p": {"electrons_per_atom": 5.5, "centre_eV": -4.38, "lower_mark_eV": -5.3, "upper_mark_eV": -3.7}}, "states_at_the_fermi_level_per_eV_per_atom": 0.47, "mean_states_per_eV_per_atom_in_ranges_from_the_fermi_level": {"−1.5 to 0 eV": 0.27, "−0.3 to 0 eV": 0.22, "0 to 0.3 eV": 0.22, "0 to 1.5 eV": 0.13}, "shares_at_the_fermi_level_percent": {"Pu 5f": 94, "Br 4p": 4, "Pu 6d": 1, "the rest": 1}, "states_at_the_fermi_level_per_eV_per_atom_of_its_element": {"Pu 6d": 0.022, "Pu 5f": 3.3, "Br 4p": 0.028}}, "ground_state": {"method": "r²SCAN+U", "program": "dft", "energy_above_hull_meV_per_atom": 6, "magnetic_order": "antiferromagnetic", "kind_of_order_is_decided_in_this_method": false}, "notes_on_the_results": {"notes": ["Part of Pu 6d lies far down, among the s bands, which pull its lower mark down to −16.7 eV, and can pull its centre too, which comes out at −7.00 eV, so neither is given as a value.", "Energies are from the Fermi level, and states are counted down to −12 eV, or −17 for Cs 5p, K 3p, Pu 6d and Br 4p. A shell may have gaps between its marks, so its centre is a mean and needn't be a level. Weight in a distant band can pull a mark far out, and the centre too.", "Within 1.5 eV of the Fermi level the density of states, per eV and atom and averaged over about 0.1 eV, is highest (1.38) at −1.10 eV. It stays above half of that from −1.18 to −1.02 eV. Unaveraged, it is under 0.002, as in a gap or a very light band, from about −1.02 to −0.12 eV.", "The remaining notes are on the crystal's structure and ground state.", "The crystal's relaxation began in space group P-3m1 with 15 atoms in the primitive cell, and didn't keep that symmetry.", "The lowest calculated mixture of competing phases rests on the fitted energy of Pu, with which that metal's compounds can be off by 1 eV for each of its atoms. Alloys and other metal-rich compounds of Pu are left out in r²SCAN+U, and one of them might lower the mixture.", "The magnetic order is undecided, since the lowest states are too close to rank with confidence.", "The electrons with a U may settle in several states, and this is the lowest that a search found in this cell. An order of f orbitals can distort a crystal far more here than it really does.", "The ground state's Fermi level lies about 0.1 eV above a gap of about 0.9 eV, with 2 electrons between them for every 30 atoms, and about 0.1 eV below a gap of about 0.7 eV, with 2 holes between them for every 30 atoms.", "The crystal comes out as a metal with its U, which suits insulators: a U favours moments, and an order of charges or orbitals that would open a gap can be missed."]}, "run_times": {"this_property": ["r²SCAN+U single point with density of states (30 atoms, 45 k-points, 324-point k-mesh for the density of states, spin-polarised): 13 min on 16 vCPUs (Intel Xeon)."]}}